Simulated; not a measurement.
{"formula": "HfFeSi2", "space_group": "Pnma", "property": "relaxed structure and formation energy", "method": {"name": "r²SCAN", "program": "dft", "known_error": "On alloys and other crystals with few anions or none in our tests, it missed measured formation enthalpies by 0.05 eV per atom and volumes by 1.5% on average. Its competing phases and elements may have used any of our builds. Put on one zero, their energies agreed within 0.13 meV per atom in nine of ten, but about one magnetic run in fifty ended in another state."}, "notes": ["A learned potential took the relaxation's first steps, and DFT finished it. No distortion of lower symmetry was looked for, except any that an order of spins or orbitals brings, so the crystal may be unstable against one.", "The values with spin–orbit coupling rest on a further run, with no atom moved. All the others leave it out.", "The hull is built from a list of measured and predicted phases of these elements, in the same method. Most of those were relaxed by a learned potential and then loosely by DFT, which in a few left the potential's cell as it was.", "In our tests the cohesive energies of 22 transition metals missed by 0.4 eV per atom on average, and a compound carries its elements' errors in proportion.", "The states at the Fermi level are averaged over about 0.1 eV.", "A label such as Si1 counts that element's sites, in the structure's order.", "The formation energy is relative to hcp Hf, ferromagnetic bcc Fe and diamond Si.", "r²SCAN puts the magnetic metals Cr, Fe and Co too low in energy beside many of their compounds, so one that has been made can seem unstable, most of all where that element is among its competing phases. In our tests, the formation energies of CoSb, Co₂P, Zr₂Co, HfCo₂, FeGe, FeSi and Cr₃Si lay about 0.1 to 0.2 eV per atom above measured ones, but those of Pt's alloys with Cr or Fe (CrPt₃, FePt, FePt₃ and Fe₃Pt) lay about as far below."], "values": {"formation_energy_eV_per_atom": -0.535, "energy_above_hull_meV_per_atom": 45, "cohesive_energy_eV_per_atom": 5.63, "band_gap_eV": 0.0, "states_at_fermi_level_per_eV_per_atom": 0.19, "unenhanced_sommerfeld_coefficient_mJ_per_K2_per_mol_of_atoms": 0.45, "density_g_per_cm3": 8.68, "volume_Å3_per_atom": 13.89, "magnetic_order": "none", "formation_energy_with_spin_orbit_eV_per_atom": -0.536, "band_gap_with_spin_orbit_eV": 0.0, "states_at_fermi_level_with_spin_orbit_per_eV_per_atom": 0.19, "dimensions_of_bonding": 3, "is_polar": false, "nearest_neighbours_Å": {"Fe–Si": 2.26, "Hf–Si": 2.7}, "neighbours": {"Hf": "7 Si at 2.70 to 2.77 Å, 5 Fe (1 at 2.71, 2 at 2.83 and 2 at 3.08 Å) and 2 Hf at 3.33 Å [1 more Si at 3.18 Å]", "Fe": "5 Si at 2.26 to 2.41 Å, 5 Hf (1 at 2.71, 2 at 2.83 and 2 at 3.08 Å) and 2 Fe at 2.86 Å [distorted cuboctahedron]", "Si1": "3 Fe (2 at 2.26 and 1 at 2.34 Å), 3 Si (1 at 2.54 and 2 at 2.64 Å) and 3 Hf (1 at 2.71 and 2 at 2.76 Å)", "Si2": "2 Fe at 2.33 and 2.41 Å, 3 Si (1 at 2.54 and 2 at 2.64 Å) and 4 Hf (2 at 2.70 and 2 at 2.77 Å)"}, "lowest_mixture_of_other_formulas": [{"formula": "HfFe2Si2", "space_group": "Pbcm", "share_of_atoms": 0.417, "formation_energy_eV_per_atom": -0.535, "structure_is_from": "the Materials Project"}, {"formula": "HfSi", "space_group": "Pnma", "share_of_atoms": 0.333, "formation_energy_eV_per_atom": -0.857, "structure_is_from": "the Materials Project"}, {"formula": "FeSi2", "space_group": "Cmce", "share_of_atoms": 0.25, "formation_energy_eV_per_atom": -0.284, "structure_is_from": "the Materials Project"}], "energy_above_that_mixture_meV_per_atom": 45}, "structure": {"cell": {"a": 6.117, "b": 3.903, "c": 9.308}, "sites": [["Hf", "4c", 0.2234, 0.25, 0.1799], ["Fe", "4c", 0.0874, 0.25, 0.9031], ["Si", "4c", 0.257, 0.25, 0.4706], ["Si", "4c", 0.4567, 0.25, 0.8409]], "relaxed_in": "r²SCAN", "before_relaxation": {"source": "a calculated one from the Alexandria database", "space_group": "Pnma", "cell": {"a": 6.158, "b": 3.932, "c": 9.354}, "sites": [["Hf", "4c", 0.2234, 0.25, 0.1804], ["Fe", "4c", 0.0876, 0.25, 0.9028], ["Si", "4c", 0.2556, 0.25, 0.4715], ["Si", "4c", 0.4579, 0.25, 0.841]]}}, "notes_on_the_results": {"notes": ["Another structure of this formula, one from the Materials Project in space group Immm, lies 43 meV per atom below the crystal. That structure has a formation energy of −0.578 eV per atom and 13.9 Å³ per atom, and is listed with 24 atoms in its primitive cell. On its own mesh of k-points, that structure's gap is zero in r²SCAN. The Materials Project or the COD lists a sample in that space group.", "No lower state came from starting with parallel or opposed spins.", "It has no gap, as the valence and conduction bands overlap, by at least 0.55 eV.", "With spin–orbit coupling it has no gap, as the valence and conduction bands overlap by at least 0.51 eV. Without it there is none, as they overlap by at least 0.55 eV. The two overlaps come from different k-points, so a change in them needn't all be the coupling's."]}, "run_times": {"relaxation_and_ground_state": ["The learned potential PET-OMat, first guess at the structure, which DFT may not use (16 atoms): 15 s on 4 vCPUs (Intel Xeon).", "r²SCAN single point, 4 runs (16 atoms): from 16 s (150 k-points, light settings) to 30 s (40 k-points, spin-polarised) on 4 vCPUs (Intel Xeon), summing to 98 s.", "r²SCAN single point, 16 runs: from 8 s (16 atoms, 150 k-points, spin-polarised, light settings) to 57 s (32 atoms, 72 k-points, spin-polarised, light settings) on 16 vCPUs, summing to 7.4 min.", "r²SCAN relaxation, 5 runs (16 atoms, 168 k-points): from 24 s (8 steps) to 2.8 min (spin-polarised, 10 steps) on 16 vCPUs (Intel Xeon), summing to 9.2 min.", "r²SCAN single point with band energies, 4 runs (16 atoms, 210 k-points): from 12 s (bands at 35 k-points) to 30 s (bands at 572 k-points) on 16 vCPUs (Intel Xeon), summing to 81 s.", "r²SCAN single point with density of states (16 atoms, 108 k-points, 864-point k-mesh for the density of states): 18 s on 16 vCPUs (Intel Xeon).", "r²SCAN+SOC single point with density of states (16 atoms, 108 k-points, 864-point k-mesh for the density of states): 74 s on 16 vCPUs (Intel Xeon).", "r²SCAN+SOC single point with band energies (16 atoms, 108 k-points, bands at 15 k-points): 30 s on 16 vCPUs (Intel Xeon).", "Together these used 5.5 vCPU-hours."]}}